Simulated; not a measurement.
{"formula": "Zr5Te", "space_group": "C2/m", "property": "orbital make-up of the electronic states", "method": {"name": "r²SCAN, with Löwdin's projections of the states", "program": "our DFT code", "known_error": "In our tests on 61 crystals, our DFT code and VASP agreed within 0.05 eV on a centre and 1 point on a share nine times in ten, but another choice of orbitals often changes a share by 10 to 60% of itself, and typically moves a centre by 0.1 eV, or by 0.3 for an early metal's d and 0.7 for a metal's p."}, "notes": ["Our DFT code projects the states on free atoms' orbitals, made orthogonal by Löwdin's method, and our own script averages over energy, so counts and shares are approximate.", "A shell's centre is the mean energy of the middle 80% of its filled states, over all its element's atoms, and its marks are the means around their 10% and 90% points. Its count includes its share of the bonds, so a formally empty shell has one too.", "Energies are from the Fermi level, and states are counted down to −17 eV. A shell may have gaps between its marks, so its centre is a mean and needn't be a level. Weight in a distant band can pull a mark far out, and the centre too.", "Densities of states are of both spins, and are converged to about 5%, except beside narrow peaks and in dips. Those at the Fermi level are averaged over about 0.1 eV, so beside a steep edge they take in its tail.", "The rest of the states lies in shells that aren't named, such as most elements' outer s, or in no orbital, as between the atoms. Most metals' empty p shells aren't projected on, so their neighbours' counts and shares take in part of that weight.", "These states are calculated without spin–orbit coupling, which would split Te 5p."], "values": {"filled_shells": {"Zr 4d": {"electrons_per_atom": 3.2, "centre_eV": -1.27, "lower_mark_eV": -3.6, "upper_mark_eV": -0.3}, "Te 5s": {"electrons_per_atom": 1.6, "centre_eV": -12.91, "lower_mark_eV": -13.3, "upper_mark_eV": -11.1}, "Te 5p": {"electrons_per_atom": 4.3, "centre_eV": -4.84, "lower_mark_eV": -6.0, "upper_mark_eV": -2.3}}, "states_at_the_fermi_level_per_eV_per_atom": 0.93, "mean_states_per_eV_per_atom_in_ranges_from_the_fermi_level": {"−1.5 to 0 eV": 1.2, "−0.3 to 0 eV": 1.14, "0 to 0.3 eV": 0.84, "0 to 1.5 eV": 0.99}, "shares_at_the_fermi_level_percent": {"Zr 4d": 86, "Te 5p": 2, "Te 5s": 1, "the rest": 12}, "states_at_the_fermi_level_per_eV_per_atom_of_its_element": {"Zr 4d": 0.96, "Te 5s": 0.029, "Te 5p": 0.087}}, "structure": {"cell": {"a": 11.719, "b": 3.752, "c": 6.521, "beta": 106.7}, "sites": [["Zr", "2a", 0, 0, 0], ["Zr", "4i", 0.3305, 0, 0.1665], ["Zr", "4i", 0.3384, 0, 0.6739], ["Te", "2c", 0, 0, 0.5]], "relaxed_in": "r²SCAN", "starting_structure": "a calculated one from the Alexandria database"}, "ground_state": {"method": "r²SCAN", "program": "our DFT code", "energy_above_hull_meV_per_atom": 132, "magnetic_order": "none"}, "notes_on_the_results": {"notes": ["Within 1.5 eV of the Fermi level the density of states, per eV and atom and averaged over about 0.1 eV, is highest (1.59) at −0.40 eV. Within 1.5 eV of the Fermi level it is lowest (0.80) at +1.15 eV."]}, "run_times": {"this_property": ["Our DFT code, r²SCAN single point with density of states (6 atoms, 600 k-points, 3,564-point k-mesh for the density of states): 41 s on 16 vCPUs (AMD EPYC)."]}}